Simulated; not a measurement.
{"formula": "GaAlAs2", "space_group": "P-4m2", "property": "a dopant's or impurity's charge states, levels and formation energy", "of": {"defect": "I on As's site"}, "series": ["Guests on As's site in GaAlAs2 (P-4m2)", "I on As's site in different crystals"], "results": {"r²SCAN": {"method": {"name": "r²SCAN supercell at one k-point, searched from several starting structures in PBEsol, corrected for its size, and set against HSE06's band edges, with the energies of the states that are stable or nearly so from a larger supercell of 96 atoms at four k-points", "program": "VASP 6.6.1 for the supercells and the alignment of the band edges, and our DFT code for the host's permittivities, gap in HSE06 and competing phases, with our own scripts for the search, the relaxations and the size correction", "known_error": "As it's run here, against 16 measured levels of s and p elements on a site (12 in Si or Ge), this method was 0.09 eV off on average, or 7% of the gap (34% at worst), where guessing mid-gap is 31% off. That passed our mark. It gave no value for 2 more. The tests of the method as it's run here weren't blind: the calculation, and our rules for which values count, were refined after results on those cases had been seen, though nothing was fitted to them. Formation energies were checked only for 8 interstitial 3d metals in Si, and were 0.43 eV (16%) from measured ones on average, and mostly too low.", "formation_energies": "They are VASP's, all lowered by 0.02 eV, which is our DFT code's difference from it on single points at a charge of +2, each with its own elements. That is because VASP's PAW files here are lighter."}, "values": {"host_band_gap_in_HSE06_eV": 1.85, "stable_charges": [2, 0], "further_charges_may_be_stable": true, "transition_levels": [{"charges": "+2/0", "above_valence_band_eV": 1.4, "below_conduction_band_eV": 0.45}], "formation_energy_with_fermi_level_at_valence_band_top_eV": {"+2": 0.27, "+1": 1.7, "0": 3.07, "-1": 5.14, "-2": 7.06}, "formation_energy_with_fermi_level_in_mid_gap_eV": 2.12, "growth_for_these_energies": {"favours_the_defect": "most", "chemical_potentials_from_elements_at_0_K_eV": {"I": -1.06, "As": -0.9}, "in_equilibrium_with": ["elemental Ga", "I₂ gas at 1000 K and 1 bar", "solid GaAs from the Materials Project"]}, "capture_of_a_carrier": {"check_of_the_relaxation_energy": {"method": "r²SCAN in VASP, on its own structures, corrected for each cell's size", "in_the_first_supercell_at_one_k_point_eV": 0.42, "in_96_atoms_with_four_k_points_eV": 0.35, "note": "If the defect's level is nearly degenerate, those four can hide a real Jahn–Teller distortion, and that cell's value may itself be too low."}, "charge_before": 0, "captures": "hole", "zero_phonon_line_eV": 1.37, "relaxation_energy_eV": 0.42, "mean_phonon_energy_meV": 24, "huang_rhys_factor": 17.5, "classical_barrier_to_nonradiative_capture_eV": 0.53, "emission_peak_if_radiative_eV": 0.95, "emission_width_at_300_K_eV": 0.36}}, "bader_charges": {"method": "Bader's partition of r²SCAN's density in our DFT code, on VASP's structures and spins, in units of e. They are usually much smaller than formal charges.", "by_the_cell's_charge": {"+2": {"guest": -0.65, "atom_that_it_replaces": -1.45, "nearest_neighbours": [{"element": "Ga", "count": 2, "mean_charge": 0.79, "in_the_perfect_crystal": 0.79}, {"element": "Al", "count": 2, "mean_charge": 2.09, "in_the_perfect_crystal": 2.11}]}, "0": {"guest": -0.72, "atom_that_it_replaces": -1.45, "nearest_neighbours": [{"element": "Ga", "count": 1, "mean_charge": 0.76, "in_the_perfect_crystal": 0.79}, {"element": "Al", "count": 2, "mean_charge": 2.09, "in_the_perfect_crystal": 2.11}]}}}, "second_code": {"method": "Our DFT code repeated the stable states in r²SCAN as single points on VASP's structures and spins, with its own PAW files and its own energies of the elements. It then searched each for a lower electronic state, with the spin free and the atoms held. The structures, the band edges, any change in a larger supercell and any hydrogen-like estimate are taken from the first calculation, so those aren't checked.", "levels_above_valence_band": {"(+2/0)": {"VASP_eV": 1.4, "dft_eV": 1.41, "difference_as_percent_of_the_gap": 0.5}}, "formation_energy_from_the_elements_in_mid_gap": {"VASP_eV": 1.99, "dft_eV": 1.96, "difference_as_percent": -1.2}, "search_by_charge": {"+2": "It found no state more than 0.05 eV lower.", "0": "It found no state more than 0.05 eV lower."}}, "g0w0": {"method": "Our DFT code ran G₀W₀ from r²SCAN, without spin–orbit coupling, on the host's own cell, with a k-mesh of 4×4×3, and on the defect's closed shells, with the supercell's 48 sites and one k-point. A closed shell's quasiparticle gives the level with the atoms held, and our own code corrects that for the cell's size, taking its charge as a point. VASP's energy of the relaxation that follows is added where an electron leaves, and subtracted where one arrives. A level that takes several electrons at once is the mean of its steps. These levels weren't converged in the cell's size or checked against measurements, and a d or f level can depend strongly on the functional from which G₀W₀ starts.", "host's_gap_eV": 2.04, "levels": {"(+2/0)": {"r²SCAN's_level_as_percent_of_HSE06's_gap": 76, "G₀W₀'s_level_above_its_valence_band_eV": 1.49, "as_percent_of_its_gap": 73, "steps": [{"from_charge": 2, "to_charge": 1, "G₀W₀'s_level_with_the_atoms_held_eV": 1.8, "r²SCAN's_relaxation_energy_eV": 0.3, "change_in_a_larger_supercell_eV": 0.03}, {"from_charge": 0, "to_charge": 1, "G₀W₀'s_level_with_the_atoms_held_eV": 0.98, "r²SCAN's_relaxation_energy_eV": 0.42, "change_in_a_larger_supercell_eV": 0.04}]}}}}, "HSE06": {"method": {"name": "HSE06 supercell at one k-point, with the atoms relaxed from where r²SCAN left them after a search in PBEsol, and corrected for its size, with r²SCAN's changes of energy in a larger supercell of 96 atoms at four k-points", "program": "Our DFT code, after the semilocal runs in VASP 6.6.1, with our own scripts for the search, the relaxations and the size correction", "known_error": "As it's run here, against 18 measured levels of s and p elements on a site (13 in Si or Ge), this method was 0.08 eV off on average, or 9% of the gap (36% at worst), and mostly too high, where guessing mid-gap is 32% off. That passed our mark. The tests of the method as it's run here weren't blind: the calculation, and our rules for which values count, were refined after results on those cases had been seen, though nothing was fitted to them."}, "values": {"host_band_gap_eV": 1.85, "stable_charges": [2, 0], "further_charges_may_be_stable": true, "transition_levels": [{"charges": "+2/0", "above_valence_band_eV": 1.46, "below_conduction_band_eV": 0.39}]}}, "DD-RSH-CAM": {"method": {"name": "DD-RSH-CAM supercell at one k-point, with the atoms relaxed from where r²SCAN left them after a search in PBEsol, and corrected for its size, with r²SCAN's changes of energy in a larger supercell of 96 atoms at four k-points", "program": "Our DFT code, after the semilocal runs in VASP 6.6.1, with our own scripts for the search, the relaxations and the size correction", "known_error": "As it's run here, against 16 measured levels of s and p elements on a site (13 in Si or Ge), this method was 0.10 eV off on average, or 10% of the gap (42% at worst), and mostly too high, where guessing mid-gap is 31% off. That passed our mark. It gave no value for 2 more. The tests of the method as it's run here weren't blind: the calculation, and our rules for which values count, were refined after results on those cases had been seen, though nothing was fitted to them."}, "values": {"host_band_gap_eV": 2.01, "stable_charges": [2, 0], "further_charges_may_be_stable": true, "transition_levels": [{"charges": "+2/0", "above_valence_band_eV": 1.51, "below_conduction_band_eV": 0.5}]}}}, "agreement": "The functionals r²SCAN, HSE06 and DD-RSH-CAM agree that this defect can turn positive (a donor level), and that it is stable at a charge of +2 and 0. A level counts here however deep it is, and needn't dope the crystal. Further charges may be stable in each. The one level that can be compared is (+2/0): r²SCAN, HSE06 and DD-RSH-CAM put it 76%, 79% and 75% of the way up their gaps, and differ by 4% of the gap. These results aren't independent: the hybrids start from r²SCAN's structures and spins, or from each other's, and try no other charge, and r²SCAN takes HSE06's band edges.", "formation_energy_from_the_elements_in_mid_gap": {"about": "The guest comes from its element at 0 K, and any atom that it replaces returns to its own, so no compound limits their chemical potentials. The Fermi level is in the middle of HSE06's gap, and each method has its own lowest charge there. The elements have r²SCAN's structures and magnetic orders in each method, but for weak moments and moves worth under 0.05 eV, and any change that r²SCAN found in a larger supercell is added in each. Unless it's noted otherwise, the r²SCAN and rev-vdW-DF2 values are VASP's, shifted by our DFT code's difference from it on single points in r²SCAN. The HSE06 value comes from the same code and supercells as its levels, with no dispersion forces. The rev-vdW-DF2 value comes from single points in VASP on r²SCAN's structures and spins, at each charge within 0.5 eV of the lowest in r²SCAN. HSE06's and rev-vdW-DF2's formation energies haven't been checked against measurements.", "r²SCAN": {"program": "VASP, shifted towards our DFT code", "charge": 2, "energy_eV": 1.96}, "HSE06": {"program": "our DFT code", "charge": 2, "energy_eV": 1.87, "by_charge_with_fermi_level_at_valence_band_top_eV": {"+2": 0.03, "0": 2.94}}, "rev-vdW-DF2": {"program": "VASP, shifted towards our DFT code", "charge": 2, "energy_eV": 1.88}, "agreement": {"on_the_sign": "they agree", "spread_eV": 0.09, "spread_as_percent_of_the_mean_size": 5}}, "explaining_quantities": {"about": "These are for the first supercell, and the charges that came out stable, except those whose energy is only an estimate. Each functional relaxes from the last one's structure, and stops once it's predicted to gain under 8 meV more (16 in r²SCAN, after its first step), so distances may be a few hundredths of an Å off its own minimum, or still the last one's. One k-point can split bonds that should be equal, by as much as 6% for a soft centre in a narrow gap, and so a splitting of that size doesn't show a real distortion. A guest's move off its site may be false too. Orbitals are Kohn–Sham ones at the supercell's one k-point, which misses the band edges, and count from that functional's own valence-band top with no correction for the cell's charge, so they aren't transition levels. The nearest atoms needn't all be bonded.", "host_band_edges_on_r²SCAN's_structure_with_the_mean_potentials_aligned": {"r²SCAN": {"valence_band_top_eV": 0.0, "conduction_band_bottom_eV": 1.45}, "HSE06": {"valence_band_top_eV": -0.2, "conduction_band_bottom_eV": 1.65}}, "host_static_permittivity_in_r²SCAN_principal_values": [11.8, 11.8, 11.8], "r²SCAN": {"moments_and_shares": "within VASP's atomic spheres", "nearest_atoms_of_the_replaced_atom_Å": {"Al": [2.46, 2.45], "Ga": [2.46, 2.46]}, "by_charge": {"+2": {"no_atom_moved_in_this_functional": true, "nearest_atoms_Å": {"Al": [2.78, 2.8], "Ga": [2.88, 2.89]}, "guest_off_its_site_Å": 0.0, "largest_move_of_a_host_atom_Å": 0.43, "the_cell's_moment_μB": 0, "highest_filled_orbital": {"eV": -0.31, "percent_on_the_guest": 2}, "lowest_empty_orbital": {"eV": 1.85, "percent_on_the_guest": 8}}, "0": {"nearest_atoms_Å": {"Al": [2.73, 2.74], "Ga": [2.87, 3.86]}, "guest_off_its_site_Å": 0.09, "largest_move_of_a_host_atom_Å": 1.49, "the_cell's_moment_μB": 0, "highest_filled_orbital": {"eV": 0.85, "percent_on_the_guest": 1}, "lowest_empty_orbital": {"eV": 2.03, "percent_on_the_guest": 5}}}}, "HSE06": {"moments_and_shares": "Hirshfeld's and Voronoi's, in our DFT code", "nearest_atoms_of_the_replaced_atom_Å": {"Al": [2.46, 2.45], "Ga": [2.46, 2.46]}, "by_charge": {"+2": {"nearest_atoms_Å": {"Al": [2.78, 2.78], "Ga": [2.9, 2.91]}, "guest_off_its_site_Å": 0.02, "largest_move_of_a_host_atom_Å": 0.44, "the_cell's_moment_μB": 0, "highest_filled_orbital": {"eV": -0.34, "percent_on_the_guest": 1}, "lowest_empty_orbital": {"eV": 2.19, "percent_on_the_guest": 5}}, "0": {"nearest_atoms_Å": {"Al": [2.74, 2.74], "Ga": [2.87, 3.78]}, "guest_off_its_site_Å": 0.14, "largest_move_of_a_host_atom_Å": 1.46, "the_cell's_moment_μB": 0, "highest_filled_orbital": {"eV": 0.93, "percent_on_the_guest": 1}, "lowest_empty_orbital": {"eV": 2.38, "percent_on_the_guest": 4}}}}, "DD-RSH-CAM": {"moments_and_shares": "Hirshfeld's and Voronoi's, in our DFT code", "nearest_atoms_of_the_replaced_atom_Å": {"Al": [2.45, 2.45], "Ga": [2.46, 2.46]}, "by_charge": {"+2": {"no_atom_moved_in_this_functional": true, "nearest_atoms_Å": {"Al": [2.78, 2.79], "Ga": [2.89, 2.89]}, "guest_off_its_site_Å": 0.0, "largest_move_of_a_host_atom_Å": 0.43, "the_cell's_moment_μB": 0, "highest_filled_orbital": {"eV": -0.34, "percent_on_the_guest": 1}, "lowest_empty_orbital": {"eV": 2.26, "percent_on_the_guest": 4}}, "0": {"nearest_atoms_Å": {"Al": [2.73, 2.73], "Ga": [2.86, 3.78]}, "guest_off_its_site_Å": 0.14, "largest_move_of_a_host_atom_Å": 1.45, "the_cell's_moment_μB": 0, "highest_filled_orbital": {"eV": 0.97, "percent_on_the_guest": 1}, "lowest_empty_orbital": {"eV": 2.46, "percent_on_the_guest": 4}}}}}, "structure": {"host": {"relaxed_in": "r²SCAN", "relaxed_by": "our DFT code", "cell": {"a": 4.014, "c": 5.669}, "sites": [["Ga", "1a", 0, 0, 0], ["Al", "1c", 0.5, 0.5, 0.5], ["As", "2g", 0, 0.5, 0.2507]], "starting_structure": "an ordered model of a disordered alloy, made by putting other elements into a structure from the Materials Project or the Crystallography Open Database and relaxing it with the learned potential PET-OMat"}, "defect_in_r²SCAN": {"supercell_vectors_Å": [[-4.014, -8.028, -5.669], [4.014, -8.028, 5.669], [-8.028, 4.014, 5.669]], "the_16_nearest_atoms_from_the_guest_by_charge_Å": {"+2": [["Al", -2.27, 0.0, 1.61], ["Al", 2.28, 0.01, 1.62], ["Ga", 0.0, 2.35, -1.67], ["Ga", 0.0, -2.35, -1.68], ["As", -4.03, 0.0, -0.05], ["As", -2.0, -2.04, 2.86], ["As", 4.05, 0.01, -0.02], ["As", 0.0, -4.05, 0.03], ["As", -2.01, 2.04, 2.86], ["As", -0.01, 4.05, 0.03], ["As", 2.01, -2.04, 2.86], ["As", 2.01, 2.06, 2.86], ["As", 2.06, 2.01, -2.88], ["As", 2.06, -2.01, -2.89], ["As", -2.06, 2.02, -2.89], ["As", -2.07, -2.01, -2.89]], "0": [["Al", 2.21, 0.09, 1.59], ["Al", -2.23, 0.09, 1.59], ["Ga", 0.0, 2.38, -1.61], ["Ga", 0.03, -3.12, -2.28], ["As", -2.06, -1.85, -2.78], ["As", 2.08, -1.79, -2.81], ["As", 0.0, -3.99, 0.04], ["As", -2.0, -1.96, 2.87], ["As", 2.04, -1.96, 2.86], ["As", 4.06, 0.12, 0.02], ["As", -1.97, 2.12, 2.87], ["As", 0.09, 4.09, 0.08], ["As", -4.09, 0.09, 0.05], ["As", -2.04, 2.1, -2.87], ["As", 2.04, 2.09, 2.89], ["As", 2.05, 2.12, -2.88]]}}}, "notes": {"on all the methods": ["Charges from +2 to −4 were calculated, in a supercell of 48 atoms whose images lie 10.6 Å apart. There, at one mean-value k-point, away from Γ, VASP relaxed 90 defect structures with PBEsol, and then, with r²SCAN, the best at each charge that the defect held. A relaxation stops, often at its first step in the second functional, once it is predicted to gain under 4 meV more in the first or 8 meV in the second (16 after its first step), and that gain is counted. One that runs out of steps may have up to 50 meV left. The size correction (after Kumagai and Oba) uses a static permittivity of 11.8. Of the structures in PBEsol, 40 began from random distortions, at charges of +2, +1, 0 and −1. Where PBEsol left other forms near the best there, the lowest few were relaxed in r²SCAN too. Last, twelve in PBEsol began from the best structure of a nearby charge. That stage, with its finds carried to nearby charges, lowered the first supercell's own state by 0.08 eV at −1 and 0.36 eV at −2.", "Only the nearest neighbours are listed, so longer bonds may be left out.", "Every value leaves out spin–orbit coupling, which in r²SCAN narrows the host's gap by 0.10 eV (7%).", "The host was relaxed with its symmetry kept. On a coarser k-mesh that both codes took, VASP's gap with the supercell's PAW files differs from our DFT code's in HSE06 by −0.003 eV (−0.2%), and in DD-RSH-CAM by −0.003 eV (−0.2%).", "DD-RSH-CAM's share of exact exchange comes from the electronic permittivity in r²SCAN, and wasn't made self-consistent. Fitted to the screening in the random-phase approximation on r²SCAN's bands, its inverse range is 1.20 Å⁻¹.", "The search can still miss a lower structure. In 91 settled defects of a random sample, twelve further random starting structures at each charge that they held lowered the least energy at some Fermi level by over 0.1 eV in 11, in r²SCAN's first supercell. The median of those falls was 0.4 eV (17% of the gap), and the largest 1.9 eV. Counting unstable charges too, 27 of 424 states fell by over 0.1 eV. This record's values include no such further random structures.", "At a charge of −1 and −2, the stage with random starts replaced the search's earlier state, for a gain of under 0.5 eV. That earlier state didn't go on to any larger supercell or hybrid, where it could be the lower. ", "To scale any error here, 0.1 eV is 5.4% of this crystal's gap in HSE06. The tests and other runs of ours that the methods' notes cite mostly used earlier builds of the programs."], "on r²SCAN": ["Aligned by the mean electrostatic potential, HSE06's valence-band top lies 0.20 eV below r²SCAN's, and its conduction-band bottom 0.19 eV above r²SCAN's, whose gap is 1.45 eV with the supercell's settings. Unless it is said below, a deep level stays put while those edges move, so its depth changes by that edge's shift.", "With r²SCAN, VASP also relaxed the states that are stable or nearly so in a larger supercell, of 96 atoms whose images lie 13.9 Å apart, and corrected them likewise. That changed their energies by −0.01 eV at +2, +0.02 eV at +1, +0.06 eV at 0, +0.02 eV at −1 and +0.01 eV at −2. In that cell they and the perfect crystal were last relaxed with four k-points in place of one, which by itself changed their energies by up to 0.07 eV. The results include those changes, while the structures and the relaxation that follows a capture are the first cell's. Any other charge takes the change of the nearest one that was repeated. Counting from the valence-band top, the first cell alone gave (+2/0) at 1.36 eV.", "The level (+2/0) takes more than one electron at once, but there the charge +1 lies 0.03 eV higher, so near that a negative U isn't shown. No negative state was found to be stable in the gap (though the crossing (0/−1) lies only 0.22 eV inside the conduction band).", "At a charge of +2, it has 2 Al at 2.79 Å and 2 Ga at 2.89 Å, where As had 2 Al at 2.45 Å and 2 Ga at 2.46 Å. At a charge of 0, it has 2 Al at 2.73 Å and 1 Ga at 2.87 Å, where As had 2 Al at 2.45 Å and 2 Ga at 2.46 Å (of which 1 Ga is now 3.86 Å away), and one Ga atom has moved 1.5 Å away from the defect's site.", "At a charge of −2 it or the atoms near it can rearrange, but the best such structure that was found misses being stable by 0.30 eV where it comes nearest: it has 2 Al at 2.66 Å, where As had 2 Al at 2.45 Å and 2 Ga at 2.46 Å (of which 2 Ga are now 3.93 Å away), and 2 Ga atoms have moved 1.5 Å away from the defect's site.", "These energies put the crystal 4 meV per atom above its competing phases of other formulas, which is within the functional's error, so it is taken as level with them, which narrows the chemical potentials' range or fixes them.", "At a charge of 0 the defect can capture a hole from the valence-band top, which frees 1.37 eV. The atoms then move, by 3.8 amu^½ Å in mass-weighted distance, and give 0.42 eV to phonons, so the emission peaks at 0.95 eV. By the forces that set off that motion, the phonons' mean energy is 24 meV, and so the Huang–Rhys factor is 18. That makes the band 0.24 eV wide at half its height in the cold, and 0.36 eV at 300 K. The two states' parabolas cross 0.53 eV up, which is the classical barrier to capture without light. Any error in HSE06's gap passes into these energies. This capture is at the level (+1/0), 1.37 eV above the valence-band top and 0.47 eV below the conduction-band bottom. That isn't among the levels above, since the state at a charge of +1 misses being stable by 0.03 eV where it comes nearest. In that state, with one unpaired electron and 45% of the atoms' spin on one Ga, it has 2 Al at 2.74 Å and 1 Ga at 2.86 Å, where As had 2 Al at 2.45 Å and 2 Ga at 2.46 Å (of which 1 Ga is now 3.51 Å away), and one Ga atom has moved 1.1 Å away from the defect's site. Stiff modes rule the phonons' mean energy, so the Huang–Rhys factor is a lower bound. In our tests of an earlier version of this method in GaN, emission peaks were 0.15 to 0.9 eV too low, or 4 to 26% of its gap.", "With the Fermi level at the valence-band top, the formation energy is 10.42 eV at a charge of −3 and 13.17 eV at −4. By these runs those charges are never stable, and in a larger cell the defect may not keep them.", "I₂ is taken as no richer than at 1000 K and 1 bar, and all else is at 0 K.", "The chemical potentials rest on energies at 0 K in r²SCAN, by our DFT code, of the elements, the host and any competing phases, each relaxed within its symmetry and searched for lower magnetic states in small cells. Those phases were picked from lists of known and predicted crystals by earlier calculations and learned potentials' estimates, so one may have been missed. Unmeasured cells that seem to be only the host with a little of the guest weren't counted."], "on HSE06": ["Our DFT code then relaxed the perfect cell and seven of the defect's structures in HSE06, on the same lattice. The perfect cell's atoms hardly moved. The valence-band top and the gap of 1.85 eV are HSE06's by our DFT code for the crystal's own cell, whose atoms were relaxed likewise, but on a k-mesh and with its symmetry kept. That hardly changed the gap.", "At each structure's end our DFT code searched for a lower electronic state, with the net spin free. The atoms were held in that search, so it can miss a state that is lower only once they have moved. For the states that count it found none more than 0.03 eV lower.", "With r²SCAN, VASP also relaxed the states that are stable or nearly so in a larger supercell, of 96 atoms whose images lie 13.9 Å apart, and corrected them likewise. That changed their energies by −0.01 eV at +2, +0.02 eV at +1, +0.06 eV at 0, +0.02 eV at −1 and +0.01 eV at −2. In that cell they and the perfect crystal were last relaxed with four k-points in place of one, which by itself changed their energies by up to 0.07 eV. HSE06 wasn't run in that cell, and its energies at those charges are given the same changes. Any other charge takes the change of the nearest one that was repeated.", "As the Fermi level rises through the gap, the defect's charge goes from +2 to 0. (+2/0) lies 1.46 eV above the valence-band top and 0.39 eV below the conduction-band bottom. It takes more than one electron at once, but there the charge +1 lies 0.04 eV higher, so near that a negative U isn't shown. No negative state was found to be stable in the gap (though the crossing (0/−1) lies only 0.28 eV inside the conduction band).", "Counting from the valence-band top, the study from r²SCAN's energies, in the same gap, has (+2/0) at 1.40 eV.", "At a charge of +2, it has 2 Al at 2.78 Å and 2 Ga at 2.90 Å, where As had 2 Al at 2.45 Å and 2 Ga at 2.46 Å. At a charge of 0, it has 2 Al at 2.74 Å and 1 Ga at 2.87 Å, where As had 2 Al at 2.45 Å and 2 Ga at 2.46 Å (of which 1 Ga is now 3.78 Å away), and one Ga atom has moved 1.5 Å away from the defect's site.", "At a charge of −2 it can rearrange, but the best such structure that was found misses being stable by 0.38 eV where it comes nearest: it has 2 Al at 2.68 Å, where As had 2 Al at 2.45 Å and 2 Ga at 2.46 Å (of which 2 Ga are now 3.87 Å away), and 2 Ga atoms have moved 1.4 to 1.5 Å away from the defect's site.", "The defect's own relaxation in HSE06 gained 0.00 eV at +2, 0.01 eV at +1, 0.01 eV at 0, 0.01 eV at −1, 0.01 eV at −2, 0.02 eV at −3 and 0.02 eV at −4.", "The following capture's numbers are only for information, and aren't settled, since one of its two states isn't counted as stable. At a charge of 0 the defect can capture a hole from the valence-band top, which frees 1.42 eV. The atoms then move, by 3.8 amu^½ Å in mass-weighted distance, and give 0.43 eV to phonons, so the emission peaks at 0.99 eV. By the forces that set off that motion, the phonons' mean energy is 25 meV, and so the Huang–Rhys factor is 17. That makes the band 0.24 eV wide at half its height in the cold, and 0.36 eV at 300 K. The two states' parabolas cross 0.56 eV up, which is the classical barrier to capture without light. Any error in HSE06's gap passes into these energies. This capture is at the level (+1/0), 1.42 eV above the valence-band top and 0.43 eV below the conduction-band bottom. That isn't among the levels above, since the state at a charge of +1 misses being stable by 0.04 eV where it comes nearest. In that state, with one unpaired electron, it has 2 Al at 2.74 Å and 1 Ga at 2.86 Å, where As had 2 Al at 2.45 Å and 2 Ga at 2.46 Å (of which 1 Ga is now 3.46 Å away), and one Ga atom has moved 1.1 Å away from the defect's site."], "on DD-RSH-CAM": ["Our DFT code then relaxed the perfect cell and seven of the defect's structures in DD-RSH-CAM, on the same lattice. The perfect cell's atoms moved by up to 0.01 Å, which gained 0.01 eV, and the defect's structures were given the same moves beforehand. The valence-band top and the gap of 2.01 eV are DD-RSH-CAM's by our DFT code for the crystal's own cell, whose atoms were relaxed likewise, but on a k-mesh and with its symmetry kept. That narrowed the gap by 0.01 eV. DD-RSH-CAM's share of exact exchange falls from 100% at short range to 10% at long range, which is the inverse of the crystal's electronic permittivity, and is half way between at 0.4 Å.", "At each structure's end our DFT code searched for a lower electronic state, with the net spin free. The atoms were held in that search, so it can miss a state that is lower only once they have moved. For the states that count it found none more than 0.03 eV lower.", "With r²SCAN, VASP also relaxed the states that are stable or nearly so in a larger supercell, of 96 atoms whose images lie 13.9 Å apart, and corrected them likewise. That changed their energies by −0.01 eV at +2, +0.02 eV at +1, +0.06 eV at 0, +0.02 eV at −1 and +0.01 eV at −2. In that cell they and the perfect crystal were last relaxed with four k-points in place of one, which by itself changed their energies by up to 0.07 eV. DD-RSH-CAM wasn't run in that cell, and its energies at those charges are given the same changes. Any other charge takes the change of the nearest one that was repeated.", "As the Fermi level rises through the gap, the defect's charge goes from +2 to 0. (+2/0) lies 1.51 eV above the valence-band top and 0.50 eV below the conduction-band bottom. It takes more than one electron at once, but there the charge +1 lies 0.03 eV higher, so near that a negative U isn't shown. No negative state was found to be stable in the gap (though the crossing (0/−1) lies only 0.18 eV inside the conduction band).", "Counting from the valence-band top, the study from r²SCAN's energies, in HSE06's gap of 1.8 eV, has (+2/0) at 1.40 eV. That puts (+2/0) 0.45 eV below HSE06's conduction-band bottom.", "At a charge of +2, it has 2 Al at 2.79 Å and 2 Ga at 2.89 Å, where As had 2 Al at 2.45 Å and 2 Ga at 2.46 Å. At a charge of 0, it has 2 Al at 2.73 Å and 1 Ga at 2.86 Å, where As had 2 Al at 2.45 Å and 2 Ga at 2.46 Å (of which 1 Ga is now 3.78 Å away), and one Ga atom has moved 1.4 Å away from the defect's site.", "At a charge of −2 it can rearrange, but the best such structure that was found misses being stable by 0.19 eV where it comes nearest: it has 2 Al at 2.67 Å, where As had 2 Al at 2.45 Å and 2 Ga at 2.46 Å (of which 2 Ga are now 3.87 Å away), and 2 Ga atoms have moved 1.4 Å away from the defect's site.", "The defect's own relaxation in DD-RSH-CAM gained 0.00 eV at +2, 0.01 eV at +1, 0.02 eV at 0, 0.02 eV at −1, 0.02 eV at −2, 0.03 eV at −3 and 0.02 eV at −4.", "The following capture's numbers are only for information, and aren't settled, since one of its two states isn't counted as stable. At a charge of 0 the defect can capture a hole from the valence-band top, which frees 1.48 eV. The atoms then move, by 3.8 amu^½ Å in mass-weighted distance, and give 0.39 eV to phonons, so the emission peaks at 1.08 eV. By the forces that set off that motion, the phonons' mean energy is 25 meV, and so the Huang–Rhys factor is 16. That makes the band 0.23 eV wide at half its height in the cold, and 0.35 eV at 300 K. The two states' parabolas cross 0.74 eV up, which is the classical barrier to capture without light. Any error in DD-RSH-CAM's gap passes into these energies. This capture is at the level (+1/0), 1.48 eV above the valence-band top and 0.54 eV below the conduction-band bottom. That isn't among the levels above, since the state at a charge of +1 misses being stable by 0.03 eV where it comes nearest. In that state, with one unpaired electron, it has 2 Al at 2.74 Å and 1 Ga at 2.86 Å, where As had 2 Al at 2.45 Å and 2 Ga at 2.46 Å (of which 1 Ga is now 3.43 Å away), and one Ga atom has moved 1.1 Å away from the defect's site."]}, "run_times": ["HSE06 single point, with a search for lower states, in our DFT code, 2 runs (48 atoms): 100 to 908 s each on 8 vCPUs (AMD EPYC, Intel Xeon).", "HSE06 relaxation, with a search for lower states, in our DFT code, 8 runs (48 atoms): 65 to 756 s each on 8 vCPUs (AMD EPYC, Intel Xeon).", "HSE06 band edges of the host in our DFT code (4 atoms): 5 s on 16 vCPUs (AMD EPYC).", "HSE06 relaxation of the host's own cell in our DFT code (4 atoms): 9 s on 8 vCPUs (AMD EPYC).", "HSE06 band edges of the host in our DFT code (4 atoms): 15 s on 8 vCPUs (Intel Xeon).", "DD-RSH-CAM single point, with a search for lower states, in our DFT code, 2 runs (48 atoms): 183 to 368 s each on 8 vCPUs (AMD EPYC, Intel Xeon).", "DD-RSH-CAM relaxation, with a search for lower states, in our DFT code, 8 runs (48 atoms): 120 to 880 s each on 8 vCPUs (AMD EPYC, Intel Xeon).", "DD-RSH-CAM band edges of the host in our DFT code (4 atoms): 6 s on 16 vCPUs (AMD EPYC).", "DD-RSH-CAM relaxation of the host's own cell in our DFT code (4 atoms): 11 s on 8 vCPUs (AMD EPYC).", "DD-RSH-CAM band edges of the host in our DFT code (4 atoms): 22 s on 8 vCPUs (Intel Xeon).", "HSE06 single point of a reference in our DFT code, 2 runs (2 to 4 atoms): 17 to 28 s each on 8 vCPUs (AMD EPYC).", "r²SCAN single point, with a search for lower states, in our DFT code, 3 runs (48 atoms): 27 to 180 s each on 8 vCPUs (AMD EPYC, Intel Xeon).", "r²SCAN single point of a reference in our DFT code, 2 runs (2 to 4 atoms): 3 to 5 s each on 8 vCPUs (AMD EPYC).", "G₀W₀ of the host in our DFT code (4 atoms): 7 s on 16 vCPUs (AMD EPYC).", "G₀W₀ of a doped supercell in our DFT code, 2 runs (48 atoms): 49 to 80 s each on 16 vCPUs (AMD EPYC)."]}